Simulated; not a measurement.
{"formula": "CeCoSi2", "space_group": "Cmcm", "property": "magnetic ordering temperature, exchange couplings and magnons", "method": {"name": "r²SCAN linear response, with a classical Monte Carlo", "program": "The DFT code and UppASD 6.0.2"}, "notes": ["The spins are turned slightly, with all the electrons free to relax, and the energy is mapped on E = −Σ J e·e over pairs of unit vectors, so a positive J favours parallel spins.", "The response is on a k-mesh of 360 points, with 172 empty bands and a smearing of 0.1 eV.", "The Curie–Weiss temperature is much rougher than an ordering temperature, and can have the wrong sign where couplings compete.", "The remaining notes are on the crystal's structure and ground state.", "r²SCAN leaves the 4f electron of trivalent Ce at the Fermi level, which can make an insulator a metal. A partly filled 4f shell has several states in r²SCAN, and a calculation can end in one that is up to 0.1 eV per atom above the lowest."], "caution": "Some of these results are doubtful; see the notes after them.", "values": {"neel_temperature_K": null}, "structure": {"cell": {"a": 4.051, "b": 16.366, "c": 4.006}, "sites": [["Ce", "4c", 0, 0.1098, 0.25], ["Co", "4c", 0, 0.3214, 0.25], ["Si", "4c", 0, 0.4589, 0.25], ["Si", "4c", 0, 0.7503, 0.25]], "relaxed_in": "r²SCAN", "starting_structure": "a calculated one from the Materials Project"}, "measured": ["Measurements find no magnetic order (quoted by Gordon et al., Office of Naval Research Technical Report No. 30, 1996)."], "ground_state": {"method": "r²SCAN", "program": "dft", "energy_above_hull_meV_per_atom": 0, "magnetic_order": "antiferromagnetic", "kind_of_order_is_decided_in_this_method": false}, "notes_on_the_results": {"notes": ["Because of the f moments of Ce, none of the figures below is given as a value.", "In this calculation it is a metal. Its spins are Ce 0.33 μB, with what they induce around them. Spin–orbit coupling is left out, and the functional describes the f moments of Ce badly, so what follows may be far from the truth.", "The chief couplings in meV, each with the first atom's number of such neighbours and how their spins lie: Ce–Ce −0.52 (2 at 4.01 Å, parallel), +0.41 (2 at 4.05 Å, parallel), −0.76 (2 at 4.11 Å, opposed), +0.45 (4 at 5.70 Å, parallel), +0.17 (6 at 8.09 Å, 67% opposed), −0.56 (4 at 8.43 Å, opposed). They are chosen by strength, number and nearness, and the strongest left out is Ce–Ce −0.23 (2 at 7.00 Å, opposed).", "All of one atom's couplings add up to: Ce +5.37 meV. In such a sum each counts as positive where it favours this order. The model fades them out between 7 and 14 Å, and each sum is of the faded ones, though the chief couplings are given whole. In the model, parallel spins lie 3.8 meV per spin above this order, with the structure held.", "In the model this order is stable against every small turn, so no spiral, canting or other order lies lower.", "In a classical Monte Carlo (UppASD) it orders at 16 K, against 21 K in mean field. Moments this small change their size as they turn, which the model leaves out, so the temperatures may be wrong by a factor of two or more. Couplings that oppose this order cancel 35% of those that favour it. The Monte Carlo's figure is sensitive to errors in that share. The Curie–Weiss temperature is −8.4 K.", "Magnons, by UppASD's linear spin-wave theory without anisotropy: their band is 53 meV wide, and long waves travel at 21 km/s in the fastest direction and 7.7 in the slowest. The higher magnons would be broadened by the electrons' spin flips.", "The remaining notes are on the crystal's structure and ground state.", "The magnetic order is undecided, since the lowest states are too close to rank with confidence. DFT often gives a metal weak moments that the real one lacks, so this one's may not be real."]}, "run_times": {"this_property": ["r²SCAN single point (16 atoms, 60 k-points, spin-polarised, light settings): 45 s on 4 vCPUs (AMD EPYC).", "r²SCAN single point with exchange couplings (16 atoms, 360 k-points, spin-polarised): 47 min on 16 vCPUs (AMD EPYC).", "UppASD, classical Heisenberg Monte Carlo temperature scan with the model's ground state and spin waves (4 spins and 344 couplings per cell, supercells of some thousands of spins): 26 s on 16 vCPUs (AMD EPYC).", "Together these used 13 vCPU-hours."]}}